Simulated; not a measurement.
{"formula": "YbGaAl", "space_group": "P6_3/mmc", "property": "phonon-limited electrical resistivity", "method": {"name": "An attempt at harmonic phonons and their coupling to the electrons by linear response in PBEsol, with spin–orbit coupling", "program": "dft", "known_error": "In our tests on 16 heavy metals it gave 0.6 to 1.3 times the measured resistivities, and typically 0.85 times, but no crystal in those tests has f electrons among its bands."}, "notes": ["The second relaxation has no spin–orbit coupling.", "It's in PBEsol since we don't run r²SCAN's linear response with spin–orbit coupling.", "The remaining notes are on the crystal's structure and ground state.", "A real form can lie above another if it is made at high pressure or temperature. DFT can also misrank two forms, as r²SCAN puts rutile above anatase, and hcp Co above bcc.", "r²SCAN binds trivalent Yb too weakly, by about 0.6 eV for each Yb atom beyond its usual error, and divalent YbCl₂ by 0.4, in our tests against measurement. It also puts Yb's filled 4f levels too high, which narrows the gap of a compound of divalent Yb or closes it."], "caution": "The crystal's structure or ground state is in some doubt; see the notes after the results.", "values": {"resistivity_300K_microohm_cm": null}, "structure": {"cell": {"a": 4.439, "c": 7.16}, "sites": [["Yb", "2a", 0, 0, 0], ["Ga", "2c", "1/3", "2/3", 0.25], ["Al", "2d", "1/3", "2/3", 0.75]], "relaxed_in": "r²SCAN", "starting_structure": "a calculated one from the Materials Project"}, "ground_state": {"method": "r²SCAN", "program": "dft", "energy_above_hull_meV_per_atom": 39, "magnetic_order": "none"}, "notes_on_the_results": {"notes": ["No value is given. In PBEsol it has an imaginary harmonic phonon, of 14.3i meV at Γ. The crystal may distort, or be held by its atoms' own motion, or the functional may be wrong. In that phonon, Al has 68% of the atoms' mean square displacement and Ga 31%. That displacement is 100% along c. Of the mean square motion between Al and its nearest neighbours (Ga), nearly all is across the bonds. For the linear response, the crystal was first relaxed again in PBEsol, where its volume is 3.4% smaller and its cell's proportions change by 5%. PBEsol treats the f electrons of Yb as ordinary band electrons, which is wrong where they are nearly localised.", "The remaining notes are on the crystal's structure and ground state.", "Another structure of this formula, one built by analogy with a form of TmGaAl, in space group C2/m, lies 7 meV per atom below the crystal.", "Spin–orbit coupling takes the ground state's density of states at the Fermi level from 0.66 to 2.09 per eV per atom. So large a change may come from a sharp peak, and is then unreliable."]}, "run_times": {"this_property": ["PBEsol single point, 2 runs (6 atoms): 3 s (100 k-points) and 7 s (847 k-points) on 4 vCPUs (AMD EPYC).", "PBEsol relaxation, 2 runs (6 atoms, 5 steps): 10 s (486 k-points) and 11 s (847 k-points) on 4 vCPUs (AMD EPYC).", "PBEsol+SOC DFPT electron–phonon coupling with its ground state, Boltzmann resistivity and Eliashberg equations, stopped early after an imaginary phonon (6 atoms, 144 k-points, 18-point q-mesh): 5.7 min on 60 vCPUs (Intel Xeon).", "Together these used 5.7 vCPU-hours."]}}